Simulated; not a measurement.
{"capacitor": "A film of wurtzite Al₀.₆₇Sc₀.₃₃N (0001), 8 cation planes thick, at the polar bulk's lattice, between W-ended WN(0001) electrodes", "model": "It's a periodic stack at 0 K, which starts as one domain with abrupt, coherent interfaces, though the search may move their outermost anions. One slab of the electrode joins the film's top to the next image's bottom, which shorts the capacitor. The cell's area is 27.6 Å², each plane has 3 of the film's cations, and the electrodes are strained onto it. The alloy is one ordered arrangement, with the same composition in every layer, and its rarer cations in zigzag chains of neighbours across the film, so its gap can differ from a random alloy's. Unless a change is named, the film starts stoichiometric, in whole bilayers. Polarisation is counted from the flat, layered form's, so it points to the metal-polar face.", "method": "Plane-wave PAW DFT in VASP 6.6.1 at 520 eV, with 6 irreducible k-points, Gaussian smearing of 0.15 eV and no spin. For each face the learned potential PET-MAD proposed structures, from a basin-hopping search of the registry and the outermost atoms' places, at one orientation of the electrode. Where it found several low ones, they were ranked by three DFT steps each, in a film of 6 cation planes whose middle was held as in the bulk. The whole stack's atoms and its third cell vector were then relaxed in r²SCAN+rVV10, with PET-MAD proposing the steps. Every other method is a single point on that structure. A barrier is the distance from the Fermi level to the film's band edge, extrapolated to its outermost cations along the straight line of the electrostatic potential at its middle's atoms, whose slope is the field. In a polar (001) fluorite that line is fitted with a tail from each face, which falls to 31% a plane, so its field is the one that the middle would have without the faces' distortions. r²SCAN+rVV10's edges are those of a crystal that repeats the film's middle, on a Γ-centred mesh and without spin–orbit coupling. Each other method's edges are those, moved by its difference from r²SCAN+rVV10 in the bulk. r²SCAN+rVV10, PBEsol, LDA and RPBE, whose gaps are too small, are each self-consistent in the whole stack, as is TASK, whose gap is wider. The values with HSE06's edges keep r²SCAN+rVV10's potential and Fermi level in the stack. The polarisation is the Berry phase of the crystal that repeats the middle, and the displacement field adds the electrons' response to the film's field, by PBEsol's optical permittivity. A layer's offset is null where it lacks a fifth or more of the bulk's anions. A contact is a pair within 1.2 times the sum of its covalent radii, and isn't a bond where anions lie between two metals.", "known_errors": "These ideal interfaces miss our marks against measured ones, which are rough, oxidised and full of defects. Our 52 barriers with HSE06's edges are a mean of 0.6 eV (28%) off, counting three that we couldn't calculate as wholly wrong, and their changes between electrodes 0.47 eV (94%), with 71% of signs right. In GaN the Fermi level always came out too near the valence band, by up to 1.2 eV. In our own tests, HSE06 in the whole stack differed from its edges alone by a mean of 0.15 eV, and by up to 0.7 (25%). An electrode twice as thick moved two stacks' barriers by up to 0.07 eV (3%), and Quantum ESPRESSO matched VASP's PBEsol barriers to a mean of 0.01 eV (under 1%). The barriers' changes on switching also miss our mark. Eight are a mean of 0.7 eV (130%) from measured ones, which is worse than guessing no change. SrRuO₃'s screening length on BaTiO₃ is 2.1 and 3.4 times two measured ones. An electrode twice as thick moved two stacks' changes by 0.05 eV (14 and 10%). Faces of nearly the same energy can have very different barriers, and the search can miss a lower one. Between HfO₂, Hf₀.₅Zr₀.₅O₂ and ZrO₂ on one electrode, beyond the usual shift between those films, 30% of the barriers differed by over 0.25 eV (14% of their mean), and the worst by 2.5 eV, which can reverse the change on switching. So such a difference may come from the face that was found, and not from the film or electrode.", "numerical_checks": "The relaxation took 13 DFT points, and left a largest force of 0.023 eV/Å. A single point with spin ended with moments of up to 0.38 µB, on W, and an energy 0.040 eV a cell lower. A finer k-mesh moves PBEsol's barriers by up to 0.022 eV (0.8% of its gap), and the voltage across the film from 0.841 to 0.827 V (by 2%). Spin moves r²SCAN+rVV10's barriers by up to 0.009 eV (0.3% of its gap), and the voltage across the film from 0.941 to 0.953 V (by 1%).", "the_film's_bulk": {"lattice": "stress-free", "atoms_in_its_cell": 12, "that_cell's_r²SCAN+rVV10_edges_A": [5.636, 5.657, 4.96], "angles_deg": [90.0, 90.0, 119.9], "gaps_eV": {"r²SCAN+rVV10": 3.28, "PBEsol": 2.8, "LDA": 2.75, "RPBE": 2.94, "TASK": 3.93, "HSE06": 4.2}, "the_polar_phase's_r²SCAN+rVV10_polarisation_across_the_film_uC_per_cm2": 106.3, "its_PBEsol_optical_permittivity": 5.7}, "the_electrodes": {"crystal": "NiAs-type WN", "face": "W-ended WN(0001)", "r²SCAN+rVV10_bulk_a_b_c_A": [2.826, 2.826, 5.783], "principal_strains_to_fit_the_film_percent": [0.2, -0.3], "atomic_planes": 9, "atoms_in_its_first_plane": {"W": 4}}, "on_switching": {"about": "The downward state is the upward one inverted. Each polarity has its own lowest interfaces, so these include any change in their bonding or registry, which a real electrode may not follow. The effective screening length is ε₀ times the barrier's change over the displacement field's, and is negative where that bonding outweighs the imperfect screening.", "either_electrode": {"electron_barrier_with_the_polarisation_pointing_away_less_towards_it_eV": {"r²SCAN+rVV10": -0.94, "PBEsol": -0.84, "LDA": -0.82, "RPBE": -0.88, "TASK": -1.04, "the_methods_agree_in_sign": "yes", "PBEsol_on_a_finer_k-mesh": -0.83, "r²SCAN+rVV10_with_spin": -0.95}, "r²SCAN+rVV10_effective_screening_length_A": -0.036}}, "polarised_upwards": {"outcome": "It stays polar, with 105% of the bulk's polarisation across its middle.", "between_the_outermost_cation_planes_A": 17.47, "barriers_at_the_bottom_and_top_eV": {"HSE06's edges on r²SCAN+rVV10's line-up": {"for_electrons": [0.94, 1.88], "for_holes": [3.33, 2.39]}, "r²SCAN+rVV10": {"for_electrons": [0.6, 1.54], "for_holes": [2.75, 1.81]}, "PBEsol": {"for_electrons": [0.42, 1.27], "for_holes": [2.44, 1.6]}, "LDA": {"for_electrons": [0.4, 1.22], "for_holes": [2.42, 1.6]}, "RPBE": {"for_electrons": [0.5, 1.38], "for_holes": [2.51, 1.63]}, "TASK": {"for_electrons": [0.89, 1.92], "for_holes": [3.11, 2.08]}, "PBEsol_on_a_finer_k-mesh": {"for_electrons": [0.42, 1.24], "for_holes": [2.45, 1.62]}, "r²SCAN+rVV10_with_spin": {"for_electrons": [0.59, 1.55], "for_holes": [2.76, 1.81]}}, "upward_field_in_the_film_MV_per_cm": {"r²SCAN+rVV10": 5.4, "PBEsol": 4.8, "LDA": 4.7, "RPBE": 5.0, "TASK": 5.9}, "r²SCAN+rVV10_in_the_middle": {"upward_polarisation_of_its_structure_at_no_field_uC_per_cm2": 111.6, "upward_displacement_field_uC_per_cm2": 114.3, "strain_across_the_film_percent": 0.6}, "r²SCAN+rVV10_cation_planes_from_the_bottom": {"height_A": [0.0, 2.47, 4.95, 7.46, 9.95, 12.44, 14.94, 17.47], "cations'_offset_above_their_layer's_anions_A": [0.59, 0.52, 0.53, 0.54, 0.53, 0.53, 0.54, 0.57], "that_offset_in_the_bulk_A": [0.5, 0.5, 0.5, 0.5, 0.5, 0.5, 0.5, 0.5], "states_at_the_Fermi_level_per_eV_and_cation": [0.043, 0.0048, 0.00065, 0.00011, 0.00035, 0.0023, 0.014, 0.1], "cations'_mean_Bader_charge_e": [2.17, 2.23, 2.23, 2.23, 2.23, 2.23, 2.23, 2.09]}, "r²SCAN+rVV10_interfaces": {"bottom": {"outermost_cations_to_the_electrode's_first_plane_A": 2.47, "that_plane's_buckling_A": 0.07, "outermost_non-metals'_heights_beyond_those_cations_A": {"N": [0.13, 0.75, 0.88]}, "contacts_from_the_film_to_the_electrode": [{"pair": "N–W", "per_nm2": 25.3, "shortest_and_mean_A": [2.26, 2.33]}, {"pair": "Al–W", "per_nm2": 14.5, "shortest_and_mean_A": [2.64, 2.86]}, {"pair": "Sc–W", "per_nm2": 14.5, "shortest_and_mean_A": [2.71, 3.19]}], "Bader_charge_of_the_electrode's_nearer_half_e_per_nm2": 3.58, "outermost_non-metals'_mean_Bader_charges_e": {"N": -2.0}, "search": "PET-MAD relaxed 192 structures, and DFT tried 2. In J/m² over the chosen one they had 0.00, 0.32 in r²SCAN+rVV10, roughly, and 0.00, 0.29 on PET-MAD."}, "top": {"outermost_cations_to_the_electrode's_first_plane_A": 2.57, "that_plane's_buckling_A": 0.23, "outermost_non-metals'_heights_beyond_those_cations_A": {"N": [-0.64, -0.63, -0.43]}, "contacts_from_the_film_to_the_electrode": [{"pair": "Sc–W", "per_nm2": 25.3, "shortest_and_mean_A": [2.75, 3.67]}, {"pair": "Al–W", "per_nm2": 21.7, "shortest_and_mean_A": [2.89, 3.0]}], "Bader_charge_of_the_electrode's_nearer_half_e_per_nm2": -3.92, "outermost_non-metals'_mean_Bader_charges_e": {"N": -2.21}, "search": "PET-MAD relaxed 192 structures, and DFT tried 3. In J/m² over the chosen one they had 0.00, 0.64, 0.97 in r²SCAN+rVV10, roughly, and 0.00, 0.03, 0.29 on PET-MAD."}}, "r²SCAN+rVV10_structure": {"formula": "N40Sc8Al16W20", "cell_A": [[5.636, 0.0, 0.0], [-2.818, 4.905, 0.0], [0.365, 0.031, 34.023]], "atoms_x_y_z_A": "N 0.33 4.06 -6.90; N 3.15 4.06 -6.81; N 1.73 1.62 -6.75; N 4.55 1.61 -6.72; W 0.34 2.50 -5.36; W 1.68 4.81 -5.36; W 3.11 2.48 -5.36; W -1.05 4.83 -5.35; N 0.32 0.77 -3.91; N 3.13 0.82 -3.88; N -1.07 3.26 -3.83; N 1.70 3.25 -3.81; W 4.55 0.02 -2.49; W 3.14 2.48 -2.48; W 0.29 2.35 -2.47; W -1.05 4.88 -2.42; N 1.69 3.15 -0.88; N 4.55 1.69 -0.75; N -0.87 4.88 -0.13; Al 2.77 1.61 -0.02; Al -0.08 3.23 -0.01; Sc 2.73 4.86 0.03; N 2.94 1.85 1.82; N 0.14 3.06 1.83; N 2.66 4.90 2.18; Sc -0.85 4.90 2.34; Al -0.94 1.69 2.53; Al 1.87 3.20 2.54; N 4.60 1.80 4.38; N 1.78 3.09 4.39; N -0.77 4.90 4.50; Sc 2.77 4.90 4.86; Al 0.01 3.23 5.00; Al 2.83 1.66 5.00; N 0.08 3.12 6.87; N 2.90 1.76 6.87; N 2.67 4.90 7.02; Sc -0.89 4.90 7.42; Al 1.86 3.22 7.47; Al -0.95 1.67 7.48; N 4.61 1.77 9.35; N 1.79 3.12 9.35; N -0.80 4.90 9.55; Sc 2.74 4.90 9.91; Al 0.01 3.21 9.97; Al 2.83 1.67 9.97; N 0.09 3.11 11.85; N 2.91 1.77 11.85; N 2.67 4.90 12.04; Sc -0.88 4.90 12.39; Al -0.95 1.67 12.47; Al 1.86 3.21 12.47; N 4.61 1.77 14.34; N 1.79 3.12 14.34; N -0.80 4.90 14.53; Sc 2.75 4.90 14.90; Al 0.02 3.21 14.96; Al 2.84 1.68 14.96; N 2.91 1.80 16.83; N 0.10 3.11 16.84; N 5.44 0.01 17.03; Sc -0.90 4.91 17.43; Al -0.95 1.69 17.48; Al 1.88 3.22 17.49; W 4.98 0.01 19.94; W 3.47 2.44 20.02; W 0.71 2.49 20.03; W 2.13 0.02 20.17; N 0.77 4.10 21.39; N -0.71 1.62 21.42; N -2.14 4.09 21.42; N 2.09 1.68 21.48; W 2.09 4.85 22.89; W 3.52 2.49 22.90; W -0.67 4.90 22.91; W 0.67 2.51 22.91; N 0.69 0.83 24.25; N 3.51 0.82 24.32; N 2.10 3.27 24.39; N -0.72 3.30 24.39; W 4.97 0.09 25.78; W 3.53 2.40 25.78; W 2.04 0.08 25.79; W 0.67 2.37 25.79"}}, "run_times": ["r²SCAN+rVV10 relaxation of the film's bulk crystal in VASP (12 atoms): 1,844 s on 32 vCPUs (AMD EPYC).", "r²SCAN+rVV10, PBEsol, LDA, RPBE, TASK band edges of the film's bulk crystal in VASP (12 atoms): 82 s on 32 vCPUs (Intel Xeon).", "HSE06 band edges of the film's bulk crystal in VASP (12 atoms): 927 s on 32 vCPUs (AMD EPYC).", "r²SCAN+rVV10 Berry phases and PBEsol optical permittivity of the film's bulk crystal in VASP (12 atoms): 672 s on 32 vCPUs (AMD EPYC).", "r²SCAN+rVV10 relaxation of an electrode's bulk crystal in VASP (4 atoms): 289 s on 16 vCPUs (Intel Xeon).", "search for an interface's structure with the learned potential PET-MAD, 2 runs (60 atoms): 281 to 305 s each on 32 vCPUs (AMD EPYC).", "first relaxation of a capacitor with the learned potential PET-MAD, 5 runs (72 to 84 atoms): 16 to 28 s each on 8 vCPUs (AMD EPYC, Intel Xeon).", "r²SCAN+rVV10 relaxation of a capacitor in VASP, with steps from PET-MAD, 6 runs (72 to 84 atoms): 931 to 3,174 s each on 32 vCPUs (AMD EPYC, Intel Xeon).", "r²SCAN+rVV10 single point of a capacitor in VASP, with Bader charges by critic2 (84 atoms): 550 s on 32 vCPUs (AMD EPYC).", "PBEsol, LDA, RPBE single points of a capacitor in VASP (84 atoms): 480 s on 32 vCPUs (AMD EPYC).", "PBEsol single point of a capacitor in VASP (84 atoms): 392 s on 32 vCPUs (AMD EPYC).", "r²SCAN+rVV10 single point of a capacitor with spin in VASP (84 atoms): 821 s on 32 vCPUs (Intel Xeon).", "TASK single point of a capacitor in VASP (84 atoms): 487 s on 32 vCPUs (AMD EPYC).", "r²SCAN+rVV10 band edges and Berry phase of a crystal that repeats the film's middle in VASP (12 atoms): 85 s on 32 vCPUs (Intel Xeon)."]}